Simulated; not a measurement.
{"formula": "Ba2ScUO6", "space_group": "Fm-3m", "property": "band gap", "method": {"name": "HSE06, without phonons or spin–orbit coupling", "program": "dft", "known_error": "We have no test on such magnets, and in our tests on four magnetic dioxides of actinides HSE06 missed the measured gap by 0.3 eV on average."}, "notes": ["Whether the gap is direct is judged in the zone of the magnetic cell, which is twice as large as the crystal's primitive cell and folds its bands.", "Spin–orbit coupling, which is left out, splits a partly filled f shell, and may change this gap markedly.", "The remaining notes are on the crystal's structure and ground state.", "The ground state's moments on uranium are the spins alone, without the orbital moments that spin–orbit coupling brings. The real moments on uranium, and their order, may be quite different, or they may vanish.", "r²SCAN+U can choose the wrong magnetic order, or give one to a crystal that really has none."], "caution": "The crystal's structure or ground state is in some doubt; see the notes after the results.", "structure": {"cell": {"a": 8.514}, "sites": [["Ba", "8c", 0.25, 0.25, 0.25], ["Sc", "4a", 0, 0, 0], ["U", "4b", 0.5, 0.5, 0.5], ["O", "24e", 0.2478, 0, 0]], "relaxed_in": "r²SCAN+U (U = 1 eV on uranium)", "starting_structure": "a calculated one from the Materials Project"}, "values": {"band_gap_eV": 4.03, "gap_type": "indirect, but nearly direct", "least_direct_gap_eV": 4.04, "band_gap_with_spin_orbit_eV": null, "sizes_of_the_largest_moments_within_atomic_spheres_μB": {"U": 0.87}}, "ground_state": {"method": "r²SCAN+U", "program": "dft", "energy_above_hull_meV_per_atom": 0, "band_gap_eV": 2.8, "band_gap_with_spin_orbit_eV": 2.55, "magnetic_order": "antiferromagnetic", "kind_of_order_is_decided_in_this_method": false}, "notes_on_the_results": {"notes": ["HSE06 with spin–orbit coupling isn't set up here for magnets. The change that the coupling makes in r²SCAN+U would leave a gap of 3.78 eV, but what it does to this partly filled shell there needn't hold in HSE06.", "The remaining notes are on the crystal's structure and ground state.", "One compound that might be among its lowest competing phases, Ba₁₇U₁₁O₄₂ (from the Materials Project, space group P-1, with 70 atoms in its primitive cell), went uncalculated, so the energy above the hull may be too low.", "The magnetic order is undecided, since the lowest states are too close to rank with confidence.", "The gap depends on the order: in r²SCAN+U and on the same k-points, another state, with a net moment of 1.0 μB per formula unit, has a gap that is 0.05 eV narrower."]}, "run_times": {"this_property": ["HSE06 single point with band energies, 2 runs (20 atoms, 36 k-points, bands at 3 k-points, spin-polarised): 3.4 min each on 16 vCPUs (AMD EPYC).", "PBEsol+U single point, 2 runs (20 atoms, 16 k-points, spin-polarised): 16 to 17 s each on 4 vCPUs (Intel Xeon).", "PBEsol+U search for the lowest filling of the orbitals (20 atoms, 16 k-points, spin-polarised, light settings): 30 s on 4 vCPUs (AMD EPYC).", "Together these used 1.9 vCPU-hours."]}}